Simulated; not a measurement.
{"material": "amorphous C₉₅H₅ at 3.389 g/cm³", "nominal_atomic_percent": {"C": 95.0, "H": 5.0}, "how_its_cells_were_made": "Learned potentials (NEPs) cooled 6 melts of about 104 atoms (starting temperature 4000 K) at 35 to 560 K/ps, at the stated density. Of several coolings of each, the amorphous one of lowest energy was annealed by the learned potential PET-MAD. The amorphous ones were 6 from NEP89. VASP, in r²SCAN+rVV10 without spin, then relaxed each glass's atoms at 0 K. Springs hindered gas molecules from forming while it was hot. The density is an input. So fast a quench leaves far more dangling bonds than a real film has, and the composition may really crystallise or unmix.", "cell": "Number 2 of 6. One cell's values scatter about the glass's.", "atoms_in_the_cell": {"C": 98, "H": 4}, "structure": {"method": "A learned potential's quench, last relaxed in r²SCAN+rVV10 by our DFT code.", "cubic_cell_side_angstrom": 8.333, "positions_angstrom": {"C": [[4.93, 7.23, 5.88], [0.69, 4.74, 3.05], [7.66, 3.36, 7.04], [5.27, 5.6, 2.87], [8.14, 5.98, 7.8], [5.35, 3.47, 2.15], [4.34, 4.46, 2.59], [3.01, 5.3, 4.47], [0.72, 5.24, 1.64], [4.2, 1.8, 3.56], [5.82, 2.54, 0.0], [0.31, 5.85, 4.15], [3.62, 6.27, 1.57], [1.96, 4.78, 5.47], [6.54, 3.8, 3.23], [6.7, 7.08, 1.31], [4.73, 8.01, 2.71], [6.19, 1.26, 1.8], [4.93, 2.07, 2.26], [7.51, 7.16, 0.08], [6.95, 1.78, 0.61], [0.01, 2.06, 6.74], [6.26, 5.23, 3.92], [3.46, 4.96, 1.51], [3.21, 6.44, 3.85], [2.66, 0.02, 5.2], [1.08, 0.35, 2.03], [2.0, 8.11, 6.53], [0.3, 2.52, 2.42], [4.04, 3.81, 6.69], [8.05, 2.66, 1.03], [8.06, 3.59, 3.31], [0.55, 7.82, 6.39], [0.16, 4.91, 0.42], [3.57, 0.23, 1.83], [4.29, 7.84, 8.08], [7.53, 1.06, 7.65], [1.58, 3.5, 4.87], [0.02, 8.29, 7.9], [6.12, 8.15, 2.05], [6.98, 0.75, 2.88], [5.8, 5.07, 0.5], [2.2, 0.91, 7.52], [2.02, 3.78, 3.47], [2.64, 1.57, 3.43], [2.33, 7.55, 3.97], [6.25, 4.4, 5.28], [5.82, 1.69, 6.26], [6.37, 7.58, 6.22], [6.8, 6.46, 7.23], [2.89, 3.87, 0.67], [0.49, 1.05, 4.44], [4.36, 1.97, 0.03], [7.82, 4.28, 5.77], [1.22, 6.51, 1.51], [4.34, 2.98, 4.44], [3.81, 1.71, 1.35], [1.92, 7.24, 0.39], [4.29, 6.64, 2.87], [4.02, 3.42, 8.18], [5.65, 5.59, 7.49], [8.1, 3.64, 0.1], [0.09, 3.33, 4.78], [0.76, 7.36, 2.43], [4.18, 0.12, 5.3], [5.38, 3.75, 0.7], [3.53, 4.12, 3.77], [6.1, 5.86, 1.58], [3.34, 7.48, 0.84], [1.28, 0.24, 0.37], [1.89, 2.62, 2.61], [2.01, 1.29, 4.73], [0.1, 1.15, 2.9], [6.31, 0.62, 4.16], [3.19, 5.98, 7.08], [6.18, 3.0, 7.02], [2.22, 2.42, 5.62], [5.91, 3.16, 4.47], [2.64, 2.62, 1.4], [0.12, 8.04, 4.91], [3.72, 2.63, 5.77], [6.46, 0.54, 6.85], [3.8, 0.92, 7.52], [7.21, 6.31, 4.08], [4.46, 6.64, 7.18], [4.82, 0.5, 3.98], [2.06, 6.79, 7.28], [8.02, 2.0, 5.23], [6.53, 1.84, 4.97], [2.43, 0.3, 2.76], [1.54, 2.15, 6.95], [0.59, 5.39, 5.61], [0.72, 6.38, 6.72], [2.98, 4.81, 6.54], [5.47, 4.32, 6.55], [0.89, 7.16, 3.91], [7.03, 7.64, 4.74], [4.36, 1.33, 6.19]], "H": [[2.08, 4.26, 0.08], [1.7, 2.97, 7.62], [5.25, 8.07, 0.17], [4.95, 6.46, 5.13]]}}, "density": {"method": "It's an input.", "g_per_cm3": 3.39}, "pressure": {"method": "The static pressure at that density, in r²SCAN+rVV10 by our DFT code.", "known_error": "It was within 1.5 GPa of VASP's in 19 films. It depends on the quench, and isn't a prediction of a deposited film's stress.", "caution": "Some of these results are doubtful; see the notes after them.", "gpa": 32.6, "notes_on_the_results": {"caution": ["At this density the quenched network is strongly compressed, so the values below aren't those of a film that is free of stress."]}}, "thermal_conductivity": {"method": "Calculated by the harmonic theory of Allen and Feldman, in r²SCAN+rVV10 without spin, by our plane-wave PAW DFT code. That relaxed the cell's atoms again at its volume, to 0.003 eV/Å, and found its force constants by perturbation theory, at 500 eV and the k-point (¼, ¼, ¼). They were interpolated to 4×4×4 wavevectors. The long-ranged forces of the Born charges are left out in this cell, where the filled and empty levels at that k-point, which may be a defect's, lie within 0.5 eV, and the levels there are smeared by 0.05 eV. A mode's diffusivity sums its couplings to the others by the heat flux, and we gave that sum's delta function a Gaussian's standard deviation of 3.3 meV, which is four spacings of the lower half of the modes. The modes have Bose–Einstein statistics, and the structure is frozen at every temperature. Anharmonicity, the long free paths of sound waves, any electrons' heat and a film's interfaces are left out.", "known_error": "It failed its check, and can read far too low. For 17 films of silicon nitride, silicon and carbon at room temperature, it gave a median 0.7 of the measured value, and 0.4 to 1.0 for eight in ten. It told them apart no better than one constant does. Hydrogenated silicon came out at a third of the measured value, and a bulk diamond-like carbon at under a tenth. Three carbon films read 0.8 to 1.5 at room temperature, and 0.4 to 0.9 at 100 K.", "cautions": ["Some of these results are doubtful; see the notes after them."], "at_300_k_w_per_m_k": 2.54, "along_x_y_and_z_at_300_k_w_per_m_k": [2.35, 2.78, 2.49], "by_temperature_w_per_m_k": {"100 K": 0.464, "150 K": 0.968, "200 K": 1.52, "250 K": 2.06, "300 K": 2.54, "400 K": 3.3, "500 K": 3.82, "600 K": 4.18}, "notes_on_the_results": {"cautions": ["In this cell, halving or doubling the Gaussian changes the value at 300 K by 20%.", "In this cell, halving or doubling the Gaussian changes the value at 100 K by 59%."]}}, "run_times": ["r²SCAN+rVV10 relaxation, perturbation theory and Allen–Feldman sums in our DFT code (102 atoms): 228 s on 16 vCPUs (AMD EPYC)."]}